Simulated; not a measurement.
{"material": "amorphous SiO₂/largely crystalline HfO₂ with an oxide layer of 50% Mo and 50% Ta", "family": "dipole layers between amorphous silica and largely crystalline hafnia", "design": {"dopant": "Mo", "codopant": "Ta", "share": 50}, "added_cations_1e14_per_cm2": {"Mo": 3.63, "Ta": 3.63}, "method": "Learned potentials made this structure. NEP89 quenched the two films, and PET-MAD relaxed them, and then, with every mass set to 25 u, melted the middle of the stack at 5000 K, held it at 3200 K for 4.5 ps, cooled it to 1400 K in 9 ps and then to 100 K, and relaxed it. r²SCAN at 500 eV (PAW, Γ point, dipole correction) then relaxed it for up to 12 steps, towards 0.12 eV/Å. Atoms tagged 0 stayed where the potentials put them, and those tagged 2 moved as one body. The undoped stacks' and crystalline oxides' values were calculated beforehand in the DFT code, with the same PAW files. A threshold shift is the vacuum step of a blank, which is the same stack with a layer of HfO₂, less this stack's.", "check_against_measurements": "This method missed its check: for six elements, differences between mean shifts were 0.32 V off, where 0.25 was allowed and predicting no change gives 0.44. That supports a large change's direction, and not its size. The other quantities are unchecked. No measured shift was compared for Mo.", "limits": "There is no silicon channel, gate metal or fixed charge, and the layer was put at the interface by hand. The potentials have no explicit long-range electrostatics. PET-MAD's energies favour large dipoles more than r²SCAN's do, so it probably exaggerates differences between layers. The slab's free faces can set its gap. The melt's height is fixed by an assumed volume for each oxide, which the added thickness mostly repeats.", "note": "This is one small glass. Its step scatters from glass to glass by 0.6 to 1.2 V, depending on the layer, so only the mean of many is a prediction. A state's shares are as the DFT code divides it among the atoms, and another division would give other shares.", "zero_of_the_shifts": "The blank only adds HfO₂ to HfO₂, which should shift nothing, yet its vacuum step lies 0.26 ± 0.05 V from that of the stack with no layer, for an unknown cause. So the zero of these shifts is unsure by about that much, and those from the blank were mostly more negative than the measured ones.", "threshold_shift_of_all_cells_V": {"mean": -0.344, "standard_error": 0.074, "cells": 125, "mean_from_the_stack_with_no_layer": -0.078}, "r2SCAN": {"vacuum_step_hafnia_less_silica_eV": -2.705, "slab_gap_eV": 0.703, "highest_filled_state_shares": {"O": 0.95, "Si": 0.05, "Hf": 0.0, "Ta": 0.0, "Mo": 0.0}, "lowest_empty_state_shares": {"O": 0.38, "Si": 0.0, "Hf": 0.08, "Ta": 0.0, "Mo": 0.54}, "threshold_shift_V": 1.156, "largest_force_left_eV_per_angstrom": 0.074, "dopants": {"Mo": {"effective_coordination_number": 3.98, "oxygen_bond_angstrom": 1.786, "share_of_its_oxygens_on_Si": 0.06, "share_of_its_oxygens_on_Hf": 0.69}, "Ta": {"effective_coordination_number": 5.02, "oxygen_bond_angstrom": 1.929, "share_of_its_oxygens_on_Si": 0.45, "share_of_its_oxygens_on_Hf": 0.45}}, "Si_O_Si_bridges": 43, "oxygens_on_one_Si": 11, "O_O_bonds": 0}, "structure_from_the_learned_potentials": {"cell_angstrom": [10.5, 10.5, 30.0], "elements": "O O Si O O O O O O O Si O O O Si Si O O Si Si O O Si Si O O Si O Si Si O Si Si Si Si Si O Si Si O Si O Si O O O O O Si O O O O O O Si O O O O O O O Si O O Si O O O O O Hf O O Hf O O O O O Hf Hf Hf O Hf O O O O Hf O O O Hf O O Hf Hf O O O O O O O Hf O O O Hf Hf Hf O O O O O O O O Hf O O O Hf Hf Hf O Hf O Hf O O Hf O O O O Hf Hf Hf O O Ta O O O Ta O O Mo O O O O O O O Mo O O O Mo O Ta O O Mo O O O O Ta", "tags": "010111010010110100001001011111000111000000000101000011110111110111111000211212212211112222212211112211211212211121122121221121121222211211221221111111111111111111111111111111", "positions_angstrom": [[8.918, 8.432, 8.193], [2.26, 8.007, 11.485], [9.775, 1.052, 6.96], [7.874, 0.392, 10.664], [8.701, 6.251, 9.787], [5.512, 1.231, 11.179], [4.837, 8.443, 7.791], [9.8, 6.074, 13.412], [6.283, 1.078, 8.407], [0.777, 1.049, 6.372], [8.382, 9.693, 11.627], [5.702, 6.305, 5.363], [0.87, 10.139, 10.359], [4.702, 6.678, 9.726], [7.134, 6.383, 6.235], [1.656, 8.741, 10.153], [3.78, 4.45, 5.108], [2.109, 9.531, 5.247], [1.842, 8.138, 6.089], [5.511, 2.351, 7.762], [4.919, 8.568, 14.528], [2.535, 3.349, 7.062], [4.111, 5.93, 5.759], [8.014, 4.649, 10.201], [6.579, 3.515, 7.539], [0.605, 7.664, 9.537], [0.552, 1.111, 9.751], [3.93, 4.964, 11.586], [9.065, 6.745, 14.663], [9.436, 7.628, 9.534], [4.159, 5.885, 7.383], [8.142, 3.76, 7.261], [2.794, 3.078, 8.631], [0.845, 2.33, 12.448], [2.447, 4.408, 11.218], [10.223, 4.868, 12.413], [8.94, 2.442, 6.66], [2.239, 0.499, 5.945], [9.228, 8.556, 6.603], [8.087, 7.658, 5.833], [5.133, 6.892, 8.226], [8.111, 5.044, 6.236], [3.501, 2.99, 5.797], [4.367, 2.756, 8.83], [4.866, 2.257, 6.287], [0.059, 1.895, 11.089], [2.849, 6.98, 5.44], [6.584, 5.326, 10.865], [3.508, 9.333, 8.121], [3.264, 0.193, 7.227], [6.653, 6.576, 7.777], [2.259, 8.384, 7.658], [9.136, 8.6, 10.785], [9.815, 8.223, 14.978], [2.275, 2.937, 11.928], [5.14, 0.837, 12.689], [0.204, 7.961, 6.145], [2.383, 4.304, 9.597], [7.214, 2.994, 10.3], [4.956, 7.239, 12.126], [7.145, 8.924, 12.351], [1.028, 1.1, 13.516], [8.663, 4.085, 8.772], [6.767, 1.483, 10.112], [3.134, 9.369, 9.67], [9.033, 4.442, 11.457], [5.141, 5.955, 11.099], [1.862, 1.825, 9.117], [0.033, 3.486, 13.233], [9.102, 10.183, 6.35], [2.8, 1.732, 5.015], [9.939, 0.973, 8.58], [10.32, 8.051, 24.559], [4.878, 0.082, 21.327], [9.952, 6.3, 19.863], [6.82, 2.803, 24.561], [1.565, 5.203, 21.389], [1.573, 4.096, 24.933], [3.32, 1.328, 23.171], [7.014, 8.22, 20.065], [10.318, 9.302, 22.975], [3.32, 2.802, 24.559], [3.183, 4.628, 17.944], [10.4, 0.447, 20.547], [2.052, 6.09, 18.989], [8.95, 6.036, 17.936], [8.57, 1.657, 24.985], [3.32, 6.579, 23.173], [6.821, 6.578, 23.173], [8.568, 9.346, 24.933], [8.57, 5.466, 23.46], [6.519, 0.638, 19.274], [10.321, 6.58, 23.169], [1.569, 1.655, 24.983], [3.846, 2.043, 20.59], [10.347, 2.476, 20.19], [5.619, 2.806, 20.488], [10.313, 4.438, 20.794], [3.32, 8.052, 24.56], [5.07, 1.656, 24.985], [1.747, 0.32, 21.31], [0.668, 0.862, 18.543], [10.319, 1.329, 23.173], [2.14, 8.996, 18.861], [7.543, 7.247, 14.415], [5.07, 6.906, 24.985], [5.957, 7.268, 18.631], [6.819, 9.301, 22.977], [10.319, 4.053, 22.979], [4.408, 7.89, 20.07], [6.816, 9.91, 20.863], [2.219, 10.429, 17.482], [6.821, 8.051, 24.56], [10.168, 9.114, 19.842], [9.717, 4.179, 18.633], [5.066, 4.097, 24.934], [8.566, 4.098, 24.935], [3.425, 0.66, 19.187], [6.82, 1.329, 23.173], [5.585, 9.203, 17.708], [8.572, 6.905, 24.985], [5.07, 0.216, 23.46], [7.188, 5.53, 18.974], [4.598, 5.611, 18.933], [3.32, 4.052, 22.975], [3.299, 6.141, 20.629], [6.594, 4.495, 20.68], [1.569, 0.216, 23.458], [5.109, 5.53, 21.402], [5.07, 5.466, 23.461], [5.069, 9.346, 24.933], [8.568, 0.217, 23.46], [6.82, 4.051, 22.977], [10.479, 7.532, 17.659], [3.225, 9.406, 20.62], [1.568, 9.346, 24.931], [3.026, 3.557, 19.708], [8.468, 4.842, 21.362], [3.32, 9.3, 22.976], [10.32, 2.802, 24.561], [9.271, 9.022, 16.866], [1.569, 5.466, 23.461], [1.569, 6.906, 24.985], [7.852, 7.678, 17.615], [0.368, 9.941, 14.154], [1.984, 7.774, 21.032], [6.3, 0.355, 13.706], [3.219, 6.831, 14.111], [0.759, 7.626, 19.475], [3.131, 1.096, 16.089], [1.558, 3.308, 17.426], [6.686, 0.113, 17.547], [6.002, 1.368, 16.631], [7.583, 9.667, 15.785], [1.155, 5.279, 11.712], [8.56, 0.064, 17.913], [9.126, 5.787, 15.98], [2.951, 8.79, 16.418], [5.171, 6.855, 16.623], [3.72, 2.551, 15.216], [4.354, 3.657, 16.512], [4.04, 10.122, 12.549], [0.486, 10.184, 16.127], [0.047, 2.624, 18.019], [9.607, 2.298, 16.678], [6.695, 8.987, 14.189], [4.507, 2.096, 13.613], [2.634, 6.0, 16.494], [3.654, 7.279, 15.81], [2.383, 3.413, 14.733], [1.835, 9.001, 13.785], [8.55, 0.291, 21.33], [9.403, 10.044, 12.909], [3.545, 8.307, 12.793]]}, "structure_after_r2SCAN": {"cell_angstrom": [10.5, 10.5, 30.0], "elements": "O O Si O O O O O O O Si O O O Si Si O O Si Si O O Si Si O O Si O Si Si O Si Si Si Si Si O Si Si O Si O Si O O O O O Si O O O O O O Si O O O O O O O Si O O Si O O O O O Hf O O Hf O O O O O Hf Hf Hf O Hf O O O O Hf O O O Hf O O Hf Hf O O O O O O O Hf O O O Hf Hf Hf O O O O O O O O Hf O O O Hf Hf Hf O Hf O Hf O O Hf O O O O Hf Hf Hf O O Ta O O O Ta O O Mo O O O O O O O Mo O O O Mo O Ta O O Mo O O O O Ta", "tags": "010111010010110100001001011111000111000000000101000011110111110111111000211212212211112222212211112211211212211121122121221121121222211211221221111111111111111111111111111111", "positions_angstrom": [[8.918, 8.432, 8.193], [2.236, 7.974, 11.435], [9.775, 1.052, 6.96], [7.86, 0.4, 10.636], [8.673, 6.257, 9.801], [5.5, 1.241, 11.159], [4.837, 8.443, 7.791], [9.782, 6.076, 13.404], [6.283, 1.078, 8.407], [0.777, 1.049, 6.372], [8.345, 9.693, 11.583], [5.702, 6.305, 5.363], [0.867, 10.13, 10.342], [4.703, 6.68, 9.729], [7.134, 6.383, 6.235], [1.64, 8.73, 10.102], [3.78, 4.45, 5.108], [2.109, 9.531, 5.247], [1.842, 8.138, 6.089], [5.511, 2.351, 7.762], [4.848, 8.586, 14.502], [2.535, 3.349, 7.062], [4.111, 5.93, 5.759], [8.001, 4.646, 10.194], [6.579, 3.515, 7.539], [0.585, 7.647, 9.511], [0.559, 1.108, 9.738], [3.914, 4.978, 11.596], [9.019, 6.767, 14.622], [9.418, 7.618, 9.527], [4.159, 5.885, 7.383], [8.142, 3.76, 7.261], [2.794, 3.078, 8.631], [0.835, 2.346, 12.426], [2.438, 4.416, 11.209], [10.209, 4.869, 12.403], [8.94, 2.442, 6.66], [2.239, 0.499, 5.945], [9.228, 8.556, 6.603], [8.087, 7.658, 5.833], [5.133, 6.892, 8.226], [8.111, 5.044, 6.236], [3.501, 2.99, 5.797], [4.367, 2.756, 8.83], [4.866, 2.257, 6.287], [0.055, 1.888, 11.079], [2.849, 6.98, 5.44], [6.574, 5.322, 10.893], [3.508, 9.333, 8.121], [3.264, 0.193, 7.227], [6.653, 6.576, 7.777], [2.259, 8.384, 7.658], [9.139, 8.597, 10.786], [9.757, 8.245, 14.949], [2.272, 2.946, 11.927], [5.114, 0.854, 12.658], [0.204, 7.961, 6.145], [2.38, 4.309, 9.593], [7.196, 2.998, 10.295], [4.933, 7.252, 12.128], [7.082, 8.932, 12.28], [1.008, 1.108, 13.489], [8.663, 4.085, 8.772], [6.756, 1.493, 10.084], [3.132, 9.366, 9.669], [9.018, 4.435, 11.457], [5.132, 5.958, 11.098], [1.876, 1.821, 9.128], [0.026, 3.491, 13.228], [9.102, 10.183, 6.35], [2.8, 1.732, 5.015], [9.939, 0.973, 8.58], [10.205, 8.149, 24.509], [4.76, 0.17, 21.273], [9.842, 6.395, 19.843], [6.704, 2.901, 24.511], [1.448, 5.298, 21.344], [1.458, 4.194, 24.883], [3.205, 1.426, 23.122], [6.876, 8.332, 20.014], [10.203, 9.4, 22.925], [3.205, 2.9, 24.509], [3.097, 4.697, 17.866], [10.294, 0.529, 20.494], [1.95, 6.164, 18.927], [8.849, 6.108, 17.901], [8.455, 1.755, 24.936], [3.205, 6.677, 23.124], [6.706, 6.676, 23.123], [8.453, 9.444, 24.883], [8.455, 5.564, 23.411], [6.384, 0.707, 19.186], [10.206, 6.678, 23.12], [1.454, 1.753, 24.934], [3.721, 2.113, 20.52], [10.246, 2.559, 20.149], [5.497, 2.884, 20.455], [10.201, 4.534, 20.74], [3.205, 8.15, 24.511], [4.954, 1.754, 24.935], [1.64, 0.413, 21.259], [0.549, 0.93, 18.505], [10.204, 1.427, 23.123], [2.029, 9.069, 18.796], [7.498, 7.264, 14.358], [4.955, 7.004, 24.935], [5.854, 7.34, 18.566], [6.704, 9.399, 22.927], [10.204, 4.151, 22.929], [4.284, 7.962, 19.995], [6.701, 10.028, 20.79], [2.103, 10.489, 17.403], [6.706, 8.149, 24.51], [10.071, 9.194, 19.805], [9.665, 4.276, 18.606], [4.95, 4.194, 24.884], [8.451, 4.196, 24.885], [3.304, 0.741, 19.124], [6.705, 1.427, 23.124], [5.456, 9.266, 17.635], [8.457, 7.003, 24.936], [4.955, 0.313, 23.41], [7.082, 5.602, 18.936], [4.501, 5.666, 18.886], [3.204, 4.15, 22.926], [3.192, 6.208, 20.556], [6.481, 4.57, 20.628], [1.453, 0.314, 23.408], [5.012, 5.622, 21.352], [4.954, 5.564, 23.411], [4.954, 9.444, 24.884], [8.453, 0.315, 23.41], [6.704, 4.149, 22.928], [10.367, 7.599, 17.624], [3.116, 9.484, 20.545], [1.453, 9.444, 24.882], [2.921, 3.654, 19.669], [8.355, 4.928, 21.313], [3.205, 9.398, 22.926], [10.205, 2.9, 24.511], [9.169, 9.079, 16.8], [1.454, 5.564, 23.411], [1.453, 7.004, 24.936], [7.746, 7.742, 17.58], [0.311, 9.965, 14.099], [1.886, 7.857, 20.98], [6.272, 0.363, 13.677], [3.156, 6.855, 14.068], [0.657, 7.703, 19.427], [3.078, 1.129, 16.052], [1.499, 3.328, 17.362], [6.58, 0.155, 17.46], [5.918, 1.406, 16.518], [7.482, 9.681, 15.739], [1.14, 5.277, 11.707], [8.443, 0.11, 17.85], [9.045, 5.835, 15.961], [2.858, 8.844, 16.369], [5.081, 6.894, 16.583], [3.708, 2.576, 15.19], [4.304, 3.716, 16.482], [4.006, 10.143, 12.528], [0.398, 10.233, 16.087], [-0.023, 2.704, 17.996], [9.491, 2.384, 16.686], [6.621, 8.987, 14.114], [4.507, 2.115, 13.6], [2.541, 6.045, 16.435], [3.57, 7.334, 15.757], [2.368, 3.418, 14.675], [1.767, 9.012, 13.722], [8.438, 0.393, 21.276], [9.321, 10.066, 12.897], [3.499, 8.321, 12.736]]}, "run_times": ["melt and quench of 2 cells with the learned potential PET-MAD, 64 runs (174 atoms): 3,138 to 5,772 s each on 4 vCPUs (AMD EPYC, Intel Xeon).", "r²SCAN relaxation, 128 runs (174 atoms): 139 to 947 s each on 16 vCPUs (AMD EPYC, Intel Xeon).", "HSE06 single point, 4 runs (174 atoms): 534 to 1,585 s each on 16 vCPUs (AMD EPYC, Intel Xeon)."]}